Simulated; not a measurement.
{"formula": "Eu2Pt2O7", "space_group": "Fd-3m", "property": "magnetic moments under pressure", "method": {"name": "r²SCAN, from cells of slightly less and more volume with the shape and atoms relaxed, at 0 K", "program": "dft", "known_error": "In our tests of r²SCAN on three strongly magnetic metals, the net moment's fall with pressure was within 12% of the measured one in two of them, but three times too small in YFe₂, and in 29 crystals whose d ln m/d ln V was 1 or more, another meta-GGA found no magnetic order in half, and typically differed by a factor of two in the rest."}, "notes": ["The values leave out spin–orbit coupling.", "The remaining notes are on the crystal's structure and ground state.", "r²SCAN can make the volume of a compound of divalent Eu 5% too small. It also binds trivalent Eu too weakly, by about 0.6 eV for each Eu atom beyond its usual error, in our test against measurement.", "r²SCAN can choose the wrong magnetic order in a metal."], "caution": "The crystal's structure or ground state is in some doubt; see the notes after the results.", "values": {"log_moment_slope_with_log_volume": 0.26, "hydrostatic_bulk_modulus_GPa": 195}, "structure": {"origin_choice": 2, "cell": {"a": 10.303}, "sites": [["Eu", "16c", 0, 0, 0], ["Pt", "16d", 0.5, 0.5, 0.5], ["O", "8a", 0.125, 0.125, 0.125], ["O", "48f", 0.4138, 0.125, 0.125]], "relaxed_in": "r²SCAN", "starting_structure": "a calculated one from the Materials Project"}, "ground_state": {"method": "r²SCAN", "program": "dft", "energy_above_hull_meV_per_atom": 0, "magnetic_order": "ferromagnetic"}, "notes_on_the_results": {"notes": ["With 2% less and more volume (steps of 0.02 in ln V), and the shape and atoms relaxed, in the same magnetic order, the pressure changes by +4.08 and −3.71 GPa, which is a bulk modulus of 195 GPa.", "The integral of the spin density's size, which is 1.15 μB per atom, changes by −0.51% when squeezed and by +0.54% when stretched, so d ln m/d ln V is 0.26. The net moment doesn't change.", "The remaining notes are on the crystal's structure and ground state.", "Its Eu has a moment of about 6 μB, which marks it as trivalent, or nearly so. The real trivalent ion has no moment in its ground state, since its orbital moment, which is left out here, cancels its spin. r²SCAN also puts its one empty majority-spin 4f level at or just above the Fermi level, which closes any real gap or makes it far too narrow.", "r²SCAN puts europium's filled 4f states too high, which often closes a gap, and then makes its magnetic order unreliable. In that functional the crystal's electrons nearly fill whole bands, so the real one may well be a semiconductor."]}, "run_times": {"this_property": ["r²SCAN relaxation in a fixed cell, 3 runs (22 atoms, 7×7×7 k-mesh, spin-polarised): from 22 s (2 steps) to 29 s (3 steps) on 16 vCPUs (AMD EPYC), summing to 76 s."]}}